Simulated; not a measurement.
{"film": "amorphous In–Ga–Zn oxide (In:Ga:Zn = 5:1:3)", "defect": "none", "method": "Plane-wave PAW DFT in VASP 6.6.1, with the potentials In_d, Ga_d_GW, Zn, O and H, at 450 eV, in a periodic amorphous cell of about 72 metal atoms, made self-consistent at the one k-point (¼, ¼, ¼). Each run begins with a rough one in PBEsol, which in a charged cell gives a BRMIX warning, as it starts from neutral atoms. Every run is a single point at a structure that r²SCAN relaxed in our DFT code, in a cell that a learned potential had quenched. r²SCAN and LAK are meta-GGAs, and HSE06 is a screened hybrid. A quadrupole coupling, as NMR sees it, is C_Q = eQV_zz/h, where V_zz is the largest principal value in size of the electric field gradient at the nucleus, with the atoms at rest and no spin. η is that tensor's asymmetry, from 0 to 1, and near 1 the sign of C_Q means little. Q is 2.85783 for ²H, −25.58 for ¹⁷O, 772 for ¹¹⁵In, 107 for ⁷¹Ga and 122 for ⁶⁷Zn, in mb (Pyykkö, Mol. Phys. 116, 1328, 2018), the last good to 8%. The cores are frozen, so their polarisation is left out. Semicore r²SCAN frees the s and p shells under the metals' d shells, with their _sv_GW potentials at 520 eV. In, Ga and Zn count as bonded to O within 2.65, 2.35 and 2.5 Å, and to H within 2.45, 2.2 and 2.25, and H to O within 1.3.", "film's_making": "The film is modelled by 6 cubic, periodic and stoichiometric cells of 168 atoms, with no surface and no hydrogen of their own. A learned potential cooled each from a melt, at 10 K/ps from 1,900 to 700 K, at no pressure. 2 more of this film's cells were dropped for beginning to crystallise. r²SCAN relaxed the cells to zero pressure, though a cube keeps a shear stress of about 1 GPa, and aged them: it put a vacancy (neutral, and +2) or a proton at each O, or a hydride beside each metal atom, relaxed, undid that and relaxed again, and kept any form that was over 0.04 eV lower with no O–O or metal–metal bond. A wider search can still find lower ones. A sputtered or ALD film isn't made so, and its structure may differ.", "known_errors": "Against PySCF's r²SCAN with all electrons in 11 small molecules, the gradients at In, Ga and Zn were on average 10 to 12% too small with the usual potentials, and 2 to 4% with semicore ones, which free the next s and p shells. With either they were about 4% too small at O, and 3% too large at H. In four cells of amorphous InGaZnO₄, semicore potentials raised In's by 10%, Ga's by 9% and Zn's by 4%. No value here is corrected for that. In five defects' cells with the usual potentials, a cutoff of 600 eV or four k-points moved an element's in r²SCAN by under 1% on average. No larger cell was tried, and no second code has repeated a film.", "lab_check": "Against seven measured couplings of Zn, Ga and O in crystalline oxides and hydroxides, r²SCAN's median miss was 20%, which misses our bar of 15%, LAK's 20% and HSE06's 18%. r²SCAN's were 20 to 26% too small at three Ga, 43% at the one Zn, and up to 17% too large at three O. With semicore potentials, which we tried afterwards, its median miss was 18%. We found none at In or H, or in a film.", "series": "Quadrupole couplings: perfect cells of amorphous In–Ga–Zn oxide (In:Ga:Zn = 5:1:3)", "cell": {"name": "cell 2", "atoms": "In40 Ga8 Zn24 O96", "side_Å": 12.97, "film's_density_g/cm³": 6.31}, "¹¹⁵In": {"columns": "the atom (and its neighbours), its shortest and longest bonds in Å, C_Q in MHz in r²SCAN, LAK, HSE06 and semicore r²SCAN, and η in r²SCAN", "rows": ["0 (6 O) 2.10 2.31 -98 -98 -103 -105 0.36", "1 (5 O) 2.05 2.29 -278 -276 -292 -297 0.78", "2 (5 O) 2.00 2.25 -177 -177 -188 -195 0.87", "3 (6 O) 2.13 2.27 -154 -152 -162 -162 0.79", "4 (6 O) 2.07 2.61 -280 -278 -296 -305 0.52", "5 (6 O) 2.08 2.43 -253 -252 -266 -252 0.24", "6 (6 O) 2.17 2.49 207 205 219 232 0.57", "7 (6 O) 2.09 2.47 -178 -176 -187 -185 0.68", "8 (5 O) 2.06 2.53 279 276 295 301 0.44", "9 (5 O) 2.08 2.17 -216 -214 -227 235 1.00", "10 (5 O) 2.06 2.27 216 215 230 234 0.52", "11 (6 O) 2.03 2.50 -336 -335 -354 -357 0.67", "12 (6 O) 2.07 2.26 -211 -209 -224 -228 0.43", "13 (6 O) 2.11 2.32 194 190 205 206 0.67", "14 (5 O) 2.02 2.25 194 192 204 218 0.90", "15 (5 O) 2.10 2.17 276 273 293 314 0.28", "16 (6 O) 2.11 2.35 127 125 134 140 0.90", "17 (6 O) 2.13 2.34 146 144 154 156 0.73", "18 (6 O) 2.05 2.56 -195 -193 -207 -213 0.41", "19 (5 O) 2.04 2.16 128 127 136 147 0.87", "20 (5 O) 2.08 2.24 -185 -184 -197 -209 0.72", "21 (4 O) 2.03 2.12 -271 -268 -287 -286 0.66", "22 (6 O) 2.12 2.44 -179 -177 -190 -207 0.60", "23 (6 O) 2.12 2.51 -105 -103 -111 -119 0.56", "24 (5 O) 2.04 2.38 -381 -380 -405 -411 0.10", "25 (6 O) 2.04 2.30 -209 -209 -219 -218 0.42", "26 (6 O) 2.10 2.44 112 110 116 127 0.58", "27 (6 O) 2.12 2.48 -158 -157 -168 -173 0.26", "28 (6 O) 2.08 2.39 -103 -102 -108 -97 0.44", "29 (5 O) 2.10 2.21 -177 -174 -187 -199 0.65", "30 (5 O) 2.03 2.22 -214 -212 -227 -228 0.63", "31 (5 O) 2.07 2.31 -169 -166 -181 -175 0.51", "32 (5 O) 2.07 2.23 117 115 124 129 0.73", "33 (6 O) 2.13 2.34 -126 -125 -133 -140 0.64", "34 (5 O) 2.08 2.24 -273 -270 -289 -291 0.96", "35 (5 O) 2.02 2.21 -177 -176 -185 207 0.97", "36 (6 O) 2.13 2.27 124 123 131 140 0.82", "37 (6 O) 2.07 2.30 -207 -207 -218 -220 0.63", "38 (6 O) 2.13 2.39 -139 -136 -147 -151 0.53", "39 (6 O) 2.04 2.49 281 278 296 312 0.72"], "mean_size_of_C_Q_MHz": {"all": {"r²SCAN": 196, "LAK": 194, "HSE06": 207, "semicore r²SCAN": 213}, "the 16 with 5 O": {"r²SCAN": 216, "LAK": 214, "HSE06": 229, "semicore r²SCAN": 237}, "the 23 with 6 O": {"r²SCAN": 179, "LAK": 178, "HSE06": 189, "semicore r²SCAN": 193}}}, "⁷¹Ga": {"columns": "the atom (and its neighbours), its shortest and longest bonds in Å, C_Q in MHz in r²SCAN, LAK, HSE06 and semicore r²SCAN, and η in r²SCAN", "rows": ["40 (4 O) 1.83 1.86 10.6 10.6 10.9 11.7 0.60", "41 (4 O) 1.77 1.88 -17.7 -17.6 -18.4 -18.8 0.90", "42 (4 O) 1.85 1.91 -12.0 -12.1 -12.5 -13.6 0.47", "43 (4 O) 1.83 1.90 16.6 16.5 17.1 18.6 0.29", "44 (4 O) 1.82 1.90 16.8 16.8 17.3 18.5 0.11", "45 (4 O) 1.80 1.86 12.8 13.0 13.4 14.1 0.04", "46 (4 O) 1.81 1.91 19.7 19.8 20.5 21.8 0.64", "47 (4 O) 1.85 1.93 -10.9 -10.9 -11.3 -11.5 0.83"], "mean_size_of_C_Q_MHz": {"all": {"r²SCAN": 14.6, "LAK": 14.6, "HSE06": 15.2, "semicore r²SCAN": 16.1}}}, "⁶⁷Zn": {"columns": "the atom (and its neighbours), its shortest and longest bonds in Å, C_Q in MHz in r²SCAN, LAK, HSE06 and semicore r²SCAN, and η in r²SCAN", "rows": ["48 (4 O) 1.87 2.00 -21.9 -22.3 -23.0 -23.2 0.43", "49 (5 O) 1.98 2.17 19.0 19.4 19.2 19.8 0.56", "50 (4 O) 1.92 2.13 21.9 22.4 22.4 22.2 0.43", "51 (4 O) 1.90 2.47 40.6 41.6 41.6 42.1 0.45", "52 (4 O) 1.97 2.01 20.0 20.4 20.2 21.0 0.12", "53 (5 O) 2.01 2.14 15.8 16.3 16.1 17.1 0.64", "54 (5 O) 1.93 2.37 16.1 16.4 16.6 16.6 0.15", "55 (4 O) 1.92 2.10 24.6 25.1 25.3 25.6 0.74", "56 (5 O) 1.96 2.35 -12.1 -12.4 -13.0 -13.8 0.42", "57 (4 O) 1.92 2.00 19.0 19.3 19.3 20.5 0.90", "58 (4 O) 1.88 2.27 41.7 42.3 42.1 42.9 0.64", "59 (5 O) 1.98 2.30 7.9 8.2 8.2 -8.5 0.87", "60 (4 O) 1.89 2.00 21.0 21.4 21.4 21.4 0.26", "61 (4 O) 1.92 2.04 -16.9 -17.0 -17.6 -17.3 0.36", "62 (5 O) 1.91 2.24 20.5 20.8 20.6 19.9 0.66", "63 (4 O) 1.94 2.10 14.4 14.8 14.8 14.2 0.77", "64 (4 O) 1.94 2.04 17.9 18.2 18.3 18.5 0.25", "65 (5 O) 2.04 2.23 -12.5 -12.9 -12.6 -13.3 0.94", "66 (4 O) 1.92 2.18 33.3 34.0 33.7 34.4 0.26", "67 (4 O) 1.93 2.11 29.5 30.1 29.7 31.1 0.40", "68 (4 O) 1.90 2.01 16.8 17.1 17.2 17.0 0.27", "69 (4 O) 1.93 2.09 23.7 24.2 23.8 25.6 0.52", "70 (4 O) 1.91 2.10 -19.7 -19.9 -20.5 -20.5 0.97", "71 (4 O) 1.87 2.08 -22.6 -22.7 -24.0 -23.8 0.82"], "mean_size_of_C_Q_MHz": {"all": {"r²SCAN": 21.2, "LAK": 21.6, "HSE06": 21.7, "semicore r²SCAN": 22.1}, "the 17 with 4 O": {"r²SCAN": 23.9, "LAK": 24.3, "HSE06": 24.4, "semicore r²SCAN": 24.8}, "the 7 with 5 O": {"r²SCAN": 14.8, "LAK": 15.2, "HSE06": 15.2, "semicore r²SCAN": 15.6}}}, "¹⁷O": {"columns": "the atom (and its neighbours), its shortest and longest bonds in Å, C_Q in MHz in r²SCAN, LAK, HSE06 and semicore r²SCAN, and η in r²SCAN", "rows": ["72 (In3Zn2) 2.10 2.49 1.32 1.25 1.32 1.31 0.53", "73 (Ga2Zn2) 1.87 2.27 3.23 3.09 3.31 3.24 0.81", "74 (In3Zn) 1.99 2.31 1.93 1.85 1.98 1.91 0.40", "75 (In2Zn) 1.95 2.14 4.53 4.28 4.74 4.51 0.60", "76 (InZn3) 1.91 2.35 -1.60 -1.43 -1.77 -1.60 0.46", "77 (In2Zn3) 1.96 2.37 1.33 1.28 1.36 1.30 0.82", "78 (In2Zn2) 1.95 2.19 -1.64 -1.43 -1.76 -1.63 0.69", "79 (InGaZn) 1.83 2.12 4.53 4.20 4.74 4.54 0.26", "80 (In3Ga) 1.86 2.44 3.06 2.85 3.22 3.04 0.94", "81 (In3) 2.06 2.13 6.34 5.87 6.66 6.33 0.41", "82 (InZn2) 1.87 2.15 2.62 2.36 2.76 2.62 0.46", "83 (In2Ga) 1.86 2.24 4.37 4.05 4.59 4.37 0.42", "84 (In3) 2.04 2.12 4.78 4.29 5.14 4.79 0.26", "85 (In2Ga) 1.88 2.21 4.18 3.86 4.41 4.19 0.77", "86 (In3) 2.11 2.16 3.91 3.76 4.06 3.90 0.82", "87 (In3Zn) 2.02 2.22 2.78 2.64 2.94 2.77 0.37", "88 (In4) 2.09 2.24 1.98 1.85 2.13 1.97 0.62", "89 (In2GaZn) 1.93 2.18 -2.70 -2.65 -2.75 -2.69 0.62", "90 (In2Zn2) 1.91 2.27 2.04 1.95 2.13 2.04 0.80", "91 (InZn3) 2.01 2.14 2.56 2.38 2.71 2.55 0.40", "92 (In2Ga) 1.84 2.14 5.37 4.93 5.67 5.37 0.53", "93 (Ga2Zn) 1.82 2.05 5.73 5.38 5.92 5.74 0.38", "94 (In3Zn) 2.07 2.34 4.04 3.76 4.26 4.03 0.14", "95 (In3Zn2) 2.04 2.56 0.89 0.85 0.93 0.90 0.83", "96 (In3Zn) 2.07 2.21 -2.65 -2.49 -2.80 -2.63 0.29", "97 (In3Zn2) 2.01 2.61 3.51 3.34 3.67 3.50 0.59", "98 (In2Zn2) 1.95 2.19 -1.15 -1.07 -1.23 -1.16 0.34", "99 (In2Ga) 1.83 2.12 4.79 4.29 5.09 4.78 0.15", "100 (InGaZn) 1.87 2.18 3.66 3.42 3.81 3.65 0.88", "101 (In2Zn2) 1.96 2.16 2.50 2.31 2.63 2.49 0.63", "102 (In3Zn) 1.93 2.22 1.19 1.16 1.22 1.20 0.81", "103 (In3Zn) 1.96 2.28 -1.43 -1.34 -1.48 -1.43 0.28", "104 (GaZn3) 1.88 2.04 -1.59 -1.51 -1.67 -1.61 0.69", "105 (In3Zn) 2.00 2.18 2.20 2.13 2.30 2.19 0.50", "106 (In4) 2.14 2.26 -2.63 -2.50 -2.72 -2.60 0.39", "107 (InGaZn) 1.84 2.12 4.90 4.62 5.08 4.89 0.29", "108 (In4) 2.11 2.38 3.05 2.80 3.28 3.04 0.45", "109 (In3Zn) 1.93 2.26 2.25 2.17 2.29 2.24 0.14", "110 (In2Zn2) 1.94 2.22 3.02 2.83 3.18 3.01 0.47", "111 (In2Zn2) 1.95 2.17 -1.80 -1.74 -1.84 -1.79 0.44", "112 (In3Zn) 2.01 2.32 -1.29 -1.18 -1.43 -1.28 0.72", "113 (In2GaZn) 1.84 2.44 -3.96 -3.76 -4.17 -3.97 0.39", "114 (In3) 2.07 2.16 4.09 3.70 4.39 4.09 0.46", "115 (In2GaZn) 1.87 2.43 1.92 1.77 2.08 1.92 0.86", "116 (In3Ga) 1.88 2.25 2.27 2.18 2.38 2.26 0.44", "117 (In3Zn) 1.92 2.30 2.97 2.82 3.08 2.97 0.31", "118 (In3) 2.10 2.19 3.04 2.79 3.17 3.05 0.77", "119 (In3) 2.02 2.11 4.28 3.92 4.55 4.27 0.66", "120 (In3Zn) 1.90 2.29 2.18 2.01 2.30 2.16 0.94", "121 (In4) 2.16 2.23 2.43 2.29 2.53 2.42 0.50", "122 (GaZn2) 1.86 1.94 5.11 4.78 5.25 5.12 0.48", "123 (In3Zn) 1.95 2.23 2.04 1.92 2.11 2.02 0.68", "124 (In3) 2.04 2.13 4.90 4.49 5.19 4.90 0.74", "125 (InGa2) 1.85 2.20 4.87 4.59 5.05 4.88 0.20", "126 (In3Zn) 1.95 2.31 1.76 1.67 1.83 1.75 0.33", "127 (InGaZn) 1.82 2.03 5.44 4.93 5.70 5.44 0.14", "128 (In2Zn2) 1.93 2.51 2.67 2.49 2.74 2.65 0.47", "129 (In4) 2.13 2.30 -2.78 -2.64 -2.94 -2.77 0.42", "130 (In2Zn2) 1.87 2.49 -2.23 -2.08 -2.32 -2.22 0.28", "131 (In3) 2.02 2.10 5.13 4.77 5.40 5.12 0.53", "132 (In3Zn) 2.00 2.22 -2.31 2.09 -2.47 -2.28 0.92", "133 (In4) 2.16 2.30 -1.59 -1.54 -1.68 -1.59 0.92", "134 (In3Zn) 2.07 2.29 2.55 2.28 2.78 2.56 0.53", "135 (In4) 2.11 2.27 0.85 0.88 0.85 0.85 0.74", "136 (In2Zn2) 1.96 2.18 1.83 1.73 1.92 1.83 0.90", "137 (In4) 2.08 2.53 2.86 2.75 3.01 2.85 0.93", "138 (GaZn2) 1.81 1.93 3.31 3.14 3.41 3.31 0.64", "139 (In3Zn) 1.98 2.44 3.70 3.47 3.85 3.69 0.82", "140 (In2Zn2) 1.98 2.25 -2.50 2.31 -2.61 -2.47 0.91", "141 (In3) 2.12 2.26 6.46 5.93 6.80 6.46 0.55", "142 (In2Zn2) 1.97 2.18 2.47 2.28 2.62 2.45 0.78", "143 (In3Zn) 2.03 2.27 3.81 3.57 4.00 3.79 0.24", "144 (InGaZn2) 1.85 2.30 4.05 3.82 4.21 4.05 0.42", "145 (In2Zn2) 1.93 2.20 -3.56 -3.45 -3.64 -3.54 0.89", "146 (In3Zn) 1.98 2.39 2.97 2.83 3.13 2.98 0.81", "147 (In2Zn) 2.00 2.05 -3.72 -3.39 -4.04 -3.70 0.91", "148 (InZn2) 1.99 2.04 -4.97 -4.60 -5.25 -4.96 0.64", "149 (In3) 2.07 2.10 3.62 3.37 3.82 3.62 0.62", "150 (In3Ga) 1.86 2.39 -1.75 -1.60 -1.86 -1.76 0.93", "151 (GaZn2) 1.85 1.95 4.50 4.24 4.64 4.49 0.52", "152 (InGaZn2) 1.80 2.22 -2.49 -2.38 -2.60 -2.49 0.57", "153 (In2Zn2) 1.98 2.17 -0.76 -0.76 -0.81 -0.75 0.60", "154 (In2Ga) 1.82 2.20 -4.55 -4.30 -4.75 -4.56 0.92", "155 (In3Zn) 2.09 2.30 3.71 3.48 3.91 3.70 0.54", "156 (InZn3) 1.94 2.23 3.47 3.31 3.60 3.46 0.53", "157 (In3Zn) 2.12 2.23 2.89 2.71 3.06 2.88 0.85", "158 (InGaZn2) 1.85 2.47 -4.43 -4.27 -4.58 -4.45 0.66", "159 (In3) 2.11 2.14 4.67 4.24 4.98 4.66 0.15", "160 (InGaZn) 1.77 2.09 4.65 4.38 4.82 4.65 0.43", "161 (In2Zn2) 2.04 2.17 2.52 2.33 2.69 2.51 0.53", "162 (In3Zn) 1.92 2.48 2.79 2.62 2.95 2.79 0.55", "163 (InGa2Zn) 1.90 2.27 3.06 2.98 3.15 3.07 0.70", "164 (In3Zn) 2.00 2.31 -2.10 -1.90 -2.30 -2.10 0.42", "165 (In3Zn) 2.08 2.35 -2.67 -2.41 -2.87 -2.67 0.94", "166 (In3Zn) 1.92 2.23 0.78 0.80 -0.79 0.77 0.84", "167 (In2Ga) 1.83 2.38 4.52 4.25 4.74 4.54 0.52"], "mean_size_of_C_Q_MHz": {"all": {"r²SCAN": 3.11, "LAK": 2.91, "HSE06": 3.26, "semicore r²SCAN": 3.1}, "the 31 with 3 metals": {"r²SCAN": 4.56, "LAK": 4.23, "HSE06": 4.79, "semicore r²SCAN": 4.56}, "the 61 with 4 metals": {"r²SCAN": 2.46, "LAK": 2.32, "HSE06": 2.58, "semicore r²SCAN": 2.45}, "the 4 with 5 metals": {"r²SCAN": 1.76, "LAK": 1.68, "HSE06": 1.82, "semicore r²SCAN": 1.75}}}, "run_times": ["r²SCAN ground state, with core levels and field gradients, in VASP (168 atoms): 593 s on 16 vCPUs (Intel Xeon).", "LAK ground state, with core levels and field gradients, in VASP (168 atoms): 1,091 s on 16 vCPUs (AMD EPYC).", "HSE06 ground state, with core levels and field gradients, in VASP (168 atoms): 4,211 s on 16 vCPUs (AMD EPYC).", "semicore r²SCAN ground state, with core levels and field gradients, in VASP (168 atoms): 2,708 s on 16 vCPUs (Intel Xeon)."]}